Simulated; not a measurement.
{"formula": "Cd3Se2S", "space_group": "Cc", "property": "electric field gradients and quadrupole couplings", "method": {"name": "r²SCAN+rVV10", "program": "dft", "known_error": "In our tests on 74 crystals, 83 quadrupole couplings of various elements lay typically 10% from the measured ones, and within 25% four times in five, though small ones can be far off."}, "notes": ["The gradients are for atoms at rest. Vzz is the tensor's principal value of largest size. A coupling is the size of eQVzz/h, for the isotope's tabulated quadrupole moment Q (Stone, IAEA, INDC(NDS)-0833, 2021). A site's number counts its element's sites in the structure's order.", "The remaining notes are on the crystal's structure and ground state.", "The gap in r²SCAN+rVV10 is typically 20 to 30% too narrow, by our tests."], "caution": "Some of these results are doubtful; see the notes after them.", "structure": {"cell": {"a": 7.366, "b": 12.766, "c": 7.362, "beta": 109.42}, "sites": [["Cd", "4a", 0, 0.0779, 0], ["Cd", "4a", 0.0025, 0.2439, 0.5121], ["Cd", "4a", 0.0154, 0.4163, 0.0131], ["Se", "4a", 0.3802, 0.084, 0.1332], ["Se", "4a", 0.3814, 0.2524, 0.6327], ["S", "4a", 0.3809, 0.4185, 0.1338]], "relaxed_in": "r²SCAN+rVV10", "starting_structure": "a calculated one from the Alexandria database"}, "values": {"sites": {"Cd1": {"Vzz_1e21_V_per_m2": -1.49, "asymmetry": 0.94}, "Cd2": {"Vzz_1e21_V_per_m2": -1.47, "asymmetry": 0.17}, "Cd3": {"Vzz_1e21_V_per_m2": -1.2, "asymmetry": 0.55}, "Se1": {"Vzz_1e21_V_per_m2": -1.78, "asymmetry": 0.35}, "Se2": {"Vzz_1e21_V_per_m2": -0.99, "asymmetry": 0.59}, "S": {"Vzz_1e21_V_per_m2": 0.48, "asymmetry": 0.31, "Vzz_axis": "at 56° to its shortest bond (to Cd)", "isotope": "33S", "quadrupole_coupling_size_MHz": 0.797, "highest_NQR_line_MHz": 0.405}}}, "ground_state": {"method": "r²SCAN+rVV10", "program": "dft", "energy_above_hull_meV_per_atom": 3, "magnetic_order": "none"}, "notes_on_the_results": {"notes": ["By Löwdin's projections, S's p orbital along the axis of Vzz holds 1.74 electrons, and the two across it 1.75 each on average. These counts move charge from anions to cations, so they compare only between sites with like neighbours, and to about 0.03 electron. In our tests an imbalance of under 0.2 electron followed the gradient poorly.", "Where the asymmetry is near 1, Vzz's sign and axis say little."]}, "run_times": {"this_property": ["r²SCAN+rVV10 single point with electric field gradients (12 atoms, 5×5×5 k-mesh): 13 s on 16 vCPUs (AMD EPYC).", "r²SCAN+rVV10 single point (12 atoms, 5×5×5 k-mesh): 20 s on 16 vCPUs (AMD EPYC).", "Together these used 8.8 vCPU-minutes."]}}